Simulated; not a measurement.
{"series": "Ions by the loss of Cp from MnCpX, in the gas", "what_changes": "the ligand X", "about": "These values are gathered from the members' own records, and the series may have further members that aren't given here. A pair of members is compared in the methods that have both. The methods disagree on it if two put it in opposite orders, each by more than any stated margin, and it's otherwise too close to tell if one is within that margin. Signs are counted likewise. A percentage is null where the mean size is within the margin. Agreement between methods doesn't show that they're right.", "quantities": [{"quantity": "the threshold at 0 K of dissociative attachment, with the electron on what is lost, in eV", "methods_and_checks": ["A threshold is the least energy that an electron has to bring for the parts at rest, with no barrier or resonance calculated, and a negative one means that the step gives out energy. Single points in PySCF, in a triple-zeta basis with diffuse functions (quadruple zeta for CCSD(T)), on ωB97X-D3(BJ) structures, with a shared spin–orbit shift and, unless the value is vertical, zero-point energy. A member may never have been made. Each ion has the lowest form that any start reached. Other isomers weren't searched for, and may lie lower. Thresholds of attachment aren't checked against measurements."], "members": [{"member": "e⁻ + MnCp2 → MnCp + Cp⁻ (X = Cp)", "note": "The methods disagree on the spin of MnCp2: the sextet is lower in PBE0-D3(BJ) and B2GP-PLYP-D3(BJ), by up to 0.29 eV. The relaxed MnCp2 is taken as the doublet in every method. CCSD(T) is unsure, since its triples move it by 1.03 eV for this value.", "ωB97M-V": 1.27, "PBE0-D3(BJ)": 0.77, "r²SCAN-D4": 1.23, "B2GP-PLYP-D3(BJ)": 0.95, "CCSD(T)": 1.22}, {"member": "e⁻ + MnCpF → MnF + Cp⁻ (X = F)", "ωB97M-V": 1.57, "PBE0-D3(BJ)": 1.45, "r²SCAN-D4": 1.4, "B2GP-PLYP-D3(BJ)": 1.46, "CCSD(T)": 1.58}, {"member": "e⁻ + MnCp(NH2) → Mn(NH2) + Cp⁻ (X = NH2, amido)", "note": "The quintet of Mn(NH2) lies too close to its septet to be sure of its spin.", "ωB97M-V": 1.7, "PBE0-D3(BJ)": 1.58, "r²SCAN-D4": 1.54, "B2GP-PLYP-D3(BJ)": 1.6, "CCSD(T)": 1.71}, {"member": "e⁻ + MnCp(OH) → Mn(OH) + Cp⁻ (X = OH, hydroxo)", "ωB97M-V": 1.56, "PBE0-D3(BJ)": 1.45, "r²SCAN-D4": 1.4, "B2GP-PLYP-D3(BJ)": 1.46, "CCSD(T)": 1.58}], "agreement": {"margin": 0.05, "all methods": {"on_each_member's_sign": {"agree": 4, "disagree": 0}, "on_each_pair's_order": {"agree": 5, "disagree": 0, "too_close_to_tell": 1}}, "PBE0-D3(BJ) against ωB97M-V": {"on_each_member's_sign": {"agree": 4, "disagree": 0}, "on_each_pair's_order": {"agree": 5, "disagree": 0, "too_close_to_tell": 1}, "mean_difference": -0.213, "mean_absolute_difference_as_percent_of_the_mean_size": 13.9, "mean_absolute_difference_in_changes_between_members_as_percent_of_their_mean_size": 90.0}, "r²SCAN-D4 against ωB97M-V": {"on_each_member's_sign": {"agree": 4, "disagree": 0}, "on_each_pair's_order": {"agree": 5, "disagree": 0, "too_close_to_tell": 1}, "mean_difference": -0.133, "mean_absolute_difference_as_percent_of_the_mean_size": 8.7, "mean_absolute_difference_in_changes_between_members_as_percent_of_their_mean_size": 30.0}, "B2GP-PLYP-D3(BJ) against ωB97M-V": {"on_each_member's_sign": {"agree": 4, "disagree": 0}, "on_each_pair's_order": {"agree": 5, "disagree": 0, "too_close_to_tell": 1}, "mean_difference": -0.158, "mean_absolute_difference_as_percent_of_the_mean_size": 10.3, "mean_absolute_difference_in_changes_between_members_as_percent_of_their_mean_size": 51.5}, "CCSD(T) against ωB97M-V": {"on_each_member's_sign": {"agree": 4, "disagree": 0}, "on_each_pair's_order": {"agree": 5, "disagree": 0, "too_close_to_tell": 1}, "mean_difference": -0.0025, "mean_absolute_difference_as_percent_of_the_mean_size": 1.5, "mean_absolute_difference_in_changes_between_members_as_percent_of_their_mean_size": 16.2}}}, {"quantity": "the threshold at 0 K of dissociative ionisation, in eV", "methods_and_checks": ["A threshold is the least energy that an electron has to bring for the parts at rest, with no barrier or resonance calculated, and a negative one means that the step gives out energy. Single points in PySCF, in a triple-zeta basis with diffuse functions (quadruple zeta for CCSD(T)), on ωB97X-D3(BJ) structures, with a shared spin–orbit shift and, unless the value is vertical, zero-point energy. A member may never have been made. Each ion has the lowest form that any start reached. Other isomers weren't searched for, and may lie lower. The check that follows covers only the members that are marked as within it. On 16 measured thresholds of dissociative ionisation (of halomethanes, three hydrides and three carbonyls), ωB97M-V is off by a mean of 0.25 eV (2.1%), which passes the limit of 3% that was set beforehand, as do its trends."], "members": [{"member": "e⁻ + MnCp2 → MnCp⁺ + Cp + 2 e⁻ (X = Cp)", "note": "The methods disagree on the spin of MnCp2: the sextet is lower in PBE0-D3(BJ) and B2GP-PLYP-D3(BJ), by up to 0.29 eV. The relaxed MnCp2 is taken as the doublet in every method. CCSD(T) is unsure, since its triples move it by 1.17 eV for this value.", "ωB97M-V": 9.65, "PBE0-D3(BJ)": 9.22, "r²SCAN-D4": 9.78, "B2GP-PLYP-D3(BJ)": 9.52, "CCSD(T)": 9.85}, {"member": "e⁻ + MnCpF → MnF⁺ + Cp + 2 e⁻ (X = F)", "ωB97M-V": 11.27, "PBE0-D3(BJ)": 11.24, "r²SCAN-D4": 11.22, "B2GP-PLYP-D3(BJ)": 11.29, "CCSD(T)": 11.44}, {"member": "e⁻ + MnCp(NH2) → Mn(NH2)⁺ + Cp + 2 e⁻ (X = NH2, amido)", "ωB97M-V": 10.44, "PBE0-D3(BJ)": 10.33, "r²SCAN-D4": 10.3, "B2GP-PLYP-D3(BJ)": 10.47, "CCSD(T)": 10.64}, {"member": "e⁻ + MnCp(OH) → Mn(OH)⁺ + Cp + 2 e⁻ (X = OH, hydroxo)", "ωB97M-V": 10.7, "PBE0-D3(BJ)": 10.66, "r²SCAN-D4": 10.65, "B2GP-PLYP-D3(BJ)": 10.75, "CCSD(T)": 10.92}], "agreement": {"margin": 0.05, "all methods": {"on_each_member's_sign": {"agree": 4, "disagree": 0}, "on_each_pair's_order": {"agree": 6, "disagree": 0}}, "PBE0-D3(BJ) against ωB97M-V": {"on_each_member's_sign": {"agree": 4, "disagree": 0}, "on_each_pair's_order": {"agree": 6, "disagree": 0}, "mean_difference": -0.152, "mean_absolute_difference_as_percent_of_the_mean_size": 1.5, "mean_absolute_difference_in_changes_between_members_as_percent_of_their_mean_size": 24.8}, "r²SCAN-D4 against ωB97M-V": {"on_each_member's_sign": {"agree": 4, "disagree": 0}, "on_each_pair's_order": {"agree": 6, "disagree": 0}, "mean_difference": -0.0275, "mean_absolute_difference_as_percent_of_the_mean_size": 0.9, "mean_absolute_difference_in_changes_between_members_as_percent_of_their_mean_size": 15.8}, "B2GP-PLYP-D3(BJ) against ωB97M-V": {"on_each_member's_sign": {"agree": 4, "disagree": 0}, "on_each_pair's_order": {"agree": 6, "disagree": 0}, "mean_difference": -0.0075, "mean_absolute_difference_as_percent_of_the_mean_size": 0.5, "mean_absolute_difference_in_changes_between_members_as_percent_of_their_mean_size": 10.7}, "CCSD(T) against ωB97M-V": {"on_each_member's_sign": {"agree": 4, "disagree": 0}, "on_each_pair's_order": {"agree": 6, "disagree": 0}, "mean_difference": 0.198, "mean_absolute_difference_as_percent_of_the_mean_size": 1.9, "mean_absolute_difference_in_changes_between_members_as_percent_of_their_mean_size": 2.9}}}, {"quantity": "the threshold at 0 K of dissociative attachment, with the electron on what remains, in eV", "methods_and_checks": ["A threshold is the least energy that an electron has to bring for the parts at rest, with no barrier or resonance calculated, and a negative one means that the step gives out energy. Single points in PySCF, in a triple-zeta basis with diffuse functions (quadruple zeta for CCSD(T)), on ωB97X-D3(BJ) structures, with a shared spin–orbit shift and, unless the value is vertical, zero-point energy. A member may never have been made. Each ion has the lowest form that any start reached. Other isomers weren't searched for, and may lie lower. Thresholds of attachment aren't checked against measurements."], "members": [{"member": "e⁻ + MnCp2 → MnCp⁻ + Cp (X = Cp)", "note": "The methods disagree on the spin of MnCp2: the sextet is lower in PBE0-D3(BJ) and B2GP-PLYP-D3(BJ), by up to 0.29 eV. The relaxed MnCp2 is taken as the doublet in every method. CCSD(T) is unsure, since its triples move it by 1.07 eV for this value.", "ωB97M-V": 2.28, "PBE0-D3(BJ)": 1.98, "r²SCAN-D4": 2.61, "B2GP-PLYP-D3(BJ)": 2.03, "CCSD(T)": 2.4}, {"member": "e⁻ + MnCpF → MnF⁻ + Cp (X = F)", "ωB97M-V": 2.01, "PBE0-D3(BJ)": 2.15, "r²SCAN-D4": 2.15, "B2GP-PLYP-D3(BJ)": 2.13, "CCSD(T)": 2.17}, {"member": "e⁻ + MnCp(NH2) → Mn(NH2)⁻ + Cp (X = NH2, amido)", "ωB97M-V": 2.48, "PBE0-D3(BJ)": 2.59, "r²SCAN-D4": 2.57, "B2GP-PLYP-D3(BJ)": 2.59, "CCSD(T)": 2.61}, {"member": "e⁻ + MnCp(OH) → Mn(OH)⁻ + Cp (X = OH, hydroxo)", "ωB97M-V": 2.24, "PBE0-D3(BJ)": 2.36, "r²SCAN-D4": 2.35, "B2GP-PLYP-D3(BJ)": 2.36, "CCSD(T)": 2.39}], "agreement": {"margin": 0.05, "all methods": {"on_each_member's_sign": {"agree": 4, "disagree": 0}, "on_each_pair's_order": {"agree": 3, "disagree": 2, "too_close_to_tell": 1}}, "PBE0-D3(BJ) against ωB97M-V": {"on_each_member's_sign": {"agree": 4, "disagree": 0}, "on_each_pair's_order": {"agree": 4, "disagree": 1, "too_close_to_tell": 1}, "mean_difference": 0.0175, "mean_absolute_difference_as_percent_of_the_mean_size": 7.4, "mean_absolute_difference_in_changes_between_members_as_percent_of_their_mean_size": 91.7}, "r²SCAN-D4 against ωB97M-V": {"on_each_member's_sign": {"agree": 4, "disagree": 0}, "on_each_pair's_order": {"agree": 4, "disagree": 0, "too_close_to_tell": 2}, "mean_difference": 0.167, "mean_absolute_difference_as_percent_of_the_mean_size": 7.4, "mean_absolute_difference_in_changes_between_members_as_percent_of_their_mean_size": 51.7}, "B2GP-PLYP-D3(BJ) against ωB97M-V": {"on_each_member's_sign": {"agree": 4, "disagree": 0}, "on_each_pair's_order": {"agree": 4, "disagree": 1, "too_close_to_tell": 1}, "mean_difference": 0.025, "mean_absolute_difference_as_percent_of_the_mean_size": 6.7, "mean_absolute_difference_in_changes_between_members_as_percent_of_their_mean_size": 77.2}, "CCSD(T) against ωB97M-V": {"on_each_member's_sign": {"agree": 4, "disagree": 0}, "on_each_pair's_order": {"agree": 5, "disagree": 0, "too_close_to_tell": 1}, "mean_difference": 0.14, "mean_absolute_difference_as_percent_of_the_mean_size": 6.2, "mean_absolute_difference_in_changes_between_members_as_percent_of_their_mean_size": 9.7}}}]}